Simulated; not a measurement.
{"formula": "Pd2P", "space_group": "Fm-3m", "property": "orbital make-up of the electronic states", "method": {"name": "r²SCAN, with Löwdin's projections of the states", "program": "our DFT code", "known_error": "In our tests on 61 crystals, our DFT code and VASP agreed within 0.05 eV on a centre and 1 point on a share nine times in ten, but another choice of orbitals often changes a share by 10 to 60% of itself, and typically moves a centre by 0.1 eV, or by 0.3 for an early metal's d and 0.7 for a metal's p."}, "notes": ["Our DFT code projects the states on free atoms' orbitals, made orthogonal by Löwdin's method, and our own script averages over energy, so counts and shares are approximate.", "A shell's centre is the mean energy of the middle 80% of its filled states, over all its element's atoms, and its marks are the means around their 10% and 90% points. Its count includes its share of the bonds, so a formally empty shell has one too.", "Energies are from the Fermi level, and states are counted down to −12 eV, or −17 for P 3p. A shell may have gaps between its marks, so its centre is a mean and needn't be a level. Weight in a distant band can pull a mark far out, and the centre too.", "Densities of states are of both spins, and are converged to about 5%, except beside narrow peaks and in dips. Those at the Fermi level are averaged over about 0.1 eV, so beside a steep edge they take in its tail.", "The rest of the states lies in shells that aren't named, such as most elements' outer s, or in no orbital, as between the atoms. Most metals' empty p shells aren't projected on, so their neighbours' counts and shares take in part of that weight."], "caution": "The crystal's structure or ground state is in some doubt; see the notes after the results.", "values": {"filled_shells": {"Pd 4d": {"electrons_per_atom": 9.1, "centre_eV": -3.78, "lower_mark_eV": -6.1, "upper_mark_eV": -1.8}, "P 3p": {"electrons_per_atom": 3.6, "centre_eV": -5.28, "lower_mark_eV": -7.1, "upper_mark_eV": -0.7}}, "states_at_the_fermi_level_per_eV_per_atom": 0.62, "mean_states_per_eV_per_atom_in_ranges_from_the_fermi_level": {"−1.5 to 0 eV": 0.43, "−0.3 to 0 eV": 0.71, "0 to 0.3 eV": 0.59, "0 to 1.5 eV": 0.49}, "shares_at_the_fermi_level_percent": {"Pd 4d": 51, "P 3p": 35, "the rest": 13}, "states_at_the_fermi_level_per_eV_per_atom_of_its_element": {"Pd 4d": 0.48, "P 3p": 0.65}}, "structure": {"cell": {"a": 5.69}, "sites": [["Pd", "8c", 0.25, 0.25, 0.25], ["P", "4a", 0, 0, 0]], "relaxed_in": "r²SCAN", "starting_structure": "a calculated one from the Alexandria database"}, "ground_state": {"method": "r²SCAN", "program": "our DFT code", "energy_above_hull_meV_per_atom": 73, "magnetic_order": "none"}, "notes_on_the_results": {"notes": ["Within 1.5 eV of the Fermi level the density of states, per eV and atom and averaged over about 0.1 eV, is highest (0.86) at −0.40 eV. It stays above half of that from −0.58 to +1.13 eV. Within 1.5 eV of the Fermi level it is lowest (0.18) at −1.05 eV.", "The remaining notes are on the crystal's structure and ground state.", "Another structure of this formula, one built by analogy with a form of Pd₂As, in space group Cmc2_1, lies 5 meV per atom below the crystal."]}, "run_times": {"this_property": ["Our DFT code, r²SCAN single point with density of states (3 atoms, 11×11×11 k-mesh, 20×20×20 k-mesh for the density of states): 6 s on 4 vCPUs (Intel Xeon)."]}}